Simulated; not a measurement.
{"formula": "Mg14NiAlO16", "space_group": "Pmmm", "property": "Bader charges", "method": {"name": "r²SCAN+U (U = 2.4 eV on Ni), with Bader's analysis of the density", "program": "our DFT code", "known_error": "In our tests on over 100 crystals, our DFT code's and VASP's mean charges of an element differed by 0.01 e in the median, and by about 0.3 e at most, in perchlorates, where our DFT code's match a calculation with all the electrons."}, "notes": ["Sites are numbered by element in the order of the structure's list, and are given only where an element's atoms differ by 0.05 e or more.", "A Bader charge is not an oxidation state: in a salt it's usually smaller, and in an alloy it also counts how the atoms share the space.", "Our own script averages the atoms' charges, and gives any maximum of the density on a bond between two like atoms of a non-metal or metalloid to those atoms.", "The remaining notes are on the crystal's structure and ground state.", "In our tests on oxides, the gap in r²SCAN with a U missed measured ones by 0.5 eV on average, and was about as often too wide as too narrow.", "r²SCAN+U can choose the wrong magnetic order, or give one to a crystal that really has none."], "caution": "The crystal's structure or ground state is in some doubt; see the notes after the results.", "structure": {"cell": {"a": 4.169, "b": 8.341, "c": 8.534}, "sites": [["Mg", "1a", 0, 0, 0], ["Mg", "1c", 0, 0, 0.5], ["Mg", "2o", 0.5, 0.2537, 0], ["Mg", "2p", 0.5, 0.25, 0.5], ["Mg", "2s", 0.5, 0, 0.2481], ["Mg", "2t", 0.5, 0.5, 0.245], ["Mg", "4u", 0, 0.2534, 0.2458], ["Ni", "1e", 0, 0.5, 0], ["Al", "1g", 0, 0.5, 0.5], ["O", "1b", 0.5, 0, 0], ["O", "1d", 0.5, 0, 0.5], ["O", "1f", 0.5, 0.5, 0], ["O", "1h", 0.5, 0.5, 0.5], ["O", "2m", 0, 0.2439, 0], ["O", "2n", 0, 0.2606, 0.5], ["O", "2q", 0, 0, 0.254], ["O", "2r", 0, 0.5, 0.2883], ["O", "4v", 0.5, 0.2512, 0.2504]], "relaxed_in": "r²SCAN+U (U = 2.4 eV on Ni)", "starting_structure": "a calculated one from the Materials Project"}, "values": {"mean_charges_e": {"Mg": 1.74, "Ni": 0.63, "Al": 2.57, "O": -1.73}, "charges_of_unlike_sites_e": {"O1": -1.74, "O2": -1.74, "O3": -1.61, "O4": -1.75, "O5": -1.68, "O6": -1.75, "O7": -1.74, "O8": -1.73, "O9": -1.74}, "mean_basin_volumes_Å3": {"Mg": 4.5, "Ni": 10.9, "Al": 3.3, "O": 13.8}}, "ground_state": {"method": "r²SCAN+U", "program": "our DFT code", "energy_above_hull_meV_per_atom": 69, "magnetic_order": "antiferromagnetic"}, "notes_on_the_results": {"notes": ["The remaining notes are on the crystal's structure and ground state.", "The lowest calculated mixture of competing phases rests on the fitted energy of Ni, with which that metal's compounds are usually off by 0.1 eV for each of its atoms, and seldom by over 0.3. Alloys and other metal-rich compounds of Ni are left out in r²SCAN+U, and one of them might lower the mixture."]}, "run_times": {"this_property": ["Our DFT code, r²SCAN+U single point with Bader charges (64 atoms, 96 k-points, spin-polarised): 88 s on 16 vCPUs (AMD EPYC)."]}}